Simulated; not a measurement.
{"formula": "Ba6In5", "space_group": "Immm", "property": "magnetic ground state among collinear orders", "method": {"name": "r²SCAN", "program": "dft", "known_error": "On metals with no moment on V to Ni or in an f shell in our tests, it told rightly whether a magnet has a net moment or is an antiferromagnet in 4 of 7, gave moments to 7 of 18 that have no magnetic order, and made weak magnets' moments several times too large. Its competing phases and elements may have used any of our builds. Put on one zero, their energies agreed within 0.13 meV per atom in nine of ten, but about one magnetic run in fifty ended in another state."}, "notes": ["The moments are spins alone, and a site's is that within a sphere whose radius is about 0.4 of its atom's shortest bond.", "A label such as In1 counts that element's sites, in the structure's order."], "caution": "Some of these results are doubtful; see the notes after them.", "values": {"magnetic_order": "ferrimagnetic", "kind_of_order_is_decided_in_this_method": true, "net_moment_μB_per_formula_unit": 1.01, "magnetisation_T": 0.026, "site_moments_μB": {"In1": 0.38, "In2": -0.31, "In3": 0.36}, "spin_polarisation_at_fermi_level_percent": -82, "list_of_orders": [{"order": "the ground state's order (spins opposed in all of the In2–In3 pairs at 4.06 Å and none of the In3–In3 pairs at 5.90 Å)", "energy_meV_per_magnetic_atom": 0}, {"order": "spins opposed in half of the In3–In3 pairs at 5.90 Å (0.2 μB on only 1/5 of the In)", "energy_meV_per_magnetic_atom": 19.4}, {"order": "another order (0.2 μB on only 1/5 of the In)", "energy_meV_per_magnetic_atom": 21}]}, "structure": {"cell": {"a": 5.986, "b": 8.597, "c": 17.995}, "sites": [["Ba", "4g", 0, 0.246, 0], ["Ba", "8l", 0, 0.2488, 0.3372], ["In", "2b", 0, 0.5, 0.5], ["In", "4i", 0, 0, 0.1729], ["In", "4j", 0.5, 0, 0.3256]], "relaxed_in": "r²SCAN", "starting_structure": "a calculated one from the Alexandria database"}, "ground_state": {"method": "r²SCAN", "program": "dft", "energy_above_hull_meV_per_atom": 51}, "notes_on_the_results": {"notes": ["By their coarse meshes of k-points, the list's energies can be several meV off.", "The polarisation is averaged over about 0.1 eV, and is negative since it favours the minority spin.", "Spins are opposed in all of the In2–In3 pairs at 4.06 Å and in all at 4.30 Å. DFT often gives a metal weak moments that the real one lacks, so this one's may not be real.", "This is the lowest state found from 27 collinear starts. The list's distances and energies, per In, are from rougher runs with fewer k-points, on the structure relaxed from parallel spins. Some spins of a parallel start turned over by themselves, so there is no relaxed parallel state to compare with. The list leaves out the state without moments, which lies at +23."]}}